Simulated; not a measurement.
{"formula": "CaPdSi", "space_group": "P2_1/c", "property": "phonon spectrum", "method": {"name": "harmonic phonons by finite displacements in r²SCAN", "program": "The DFT code for the forces and phonopy 4.13 for the interpolation, with our own scripts for the force constants and sums", "known_error": "In our tests on crystals that r²SCAN makes metals without moments, the entropy at 298 K was typically 2% from the measured one and at worst 13% too low (13 crystals), the highest optical frequency at Γ, without any longitudinal shift, typically 4% and at worst 14% (14), and the zone's boundary wasn't tested."}, "notes": ["The force constants are from frozen waves at 8 distinct wavevectors, on a superlattice that is at least 11 Å across.", "The electrons are smeared by 0.15 eV, which weakens any anomaly that comes from the Fermi surface.", "The sums over the modes are given whether or not the crystal survives to each temperature, and leave out anharmonicity, thermal expansion and the electrons' part.", "The k-points can move a metal's low modes far: in our tests a denser mesh raised one by half in one metal, and made a large imaginary one real in another.", "An instability that the Fermi surface causes between the calculated wavevectors could be missed, as could a weak one to a uniform strain.", "The Debye temperature is that of a Debye spectrum with the same mean frequency, and can lie far from the usual one, which rests on the sound waves.", "The dispersion's lines are in the reciprocal axes of the conventional cell, and run from Γ up to the wave that doubles the primitive cell. A point with * is interpolated, which is least sure for the lowest branches, and can make a real mode imaginary.", "Wavevectors q are in the reciprocal axes of the conventional cell."], "caution": "The crystal's structure or ground state is in some doubt; see the notes after the results.", "structure": {"cell": {"a": 5.883, "b": 5.752, "c": 7.767, "beta": 116.54}, "sites": [["Ca", "4e", 0.2038, 0.1284, 0.3845], ["Pd", "4e", 0.3862, 0.6121, 0.3119], ["Si", "4e", 0.2184, 0.6191, 0.5464]], "relaxed_in": "r²SCAN", "starting_structure": "a calculated one from the Materials Project"}, "values": {"has_imaginary_modes": false, "highest_frequency_cm-1": 378, "optical_frequencies_at_gamma_cm-1": [76, 87, 98, 98, 112, 114, 124, 126, 127, 135, 140, 142, 157, 165, 167, 179, 188, 188, 193, 194, 197, 246, 247, 254, 256, 256, 272, 276, 280, 335, 340, 352, 378], "frequencies_at_zone_boundary_cm-1": {"q = (1/2, 0, 0)": [49, 54, 67, 75, 88, 93, 100, 103, 108, 110, 118, 129, 135, 138, 148, 156, 158, 170, 175, 184, 186, 198, 201, 207, 241, 252, 253, 256, 261, 267, 278, 289, 342, 347, 350, 367], "q = (1/2, 1/2, 0)": [51, 51, 68, 68, 97, 97, 107, 107, 117, 117, 126, 126, 132, 132, 149, 149, 164, 164, 186, 186, 188, 188, 212, 212, 246, 246, 252, 252, 267, 267, 271, 271, 341, 341, 361, 361], "q = (0, 1/2, 1/2)": [55, 55, 78, 78, 80, 80, 107, 107, 113, 113, 125, 125, 141, 141, 152, 152, 159, 159, 181, 181, 200, 200, 210, 210, 243, 243, 250, 250, 262, 262, 265, 265, 339, 339, 366, 366], "q = (1/2, 0, 1/2)": [57, 57, 76, 76, 88, 88, 91, 91, 104, 104, 131, 131, 141, 141, 153, 153, 166, 166, 176, 176, 186, 186, 206, 206, 245, 245, 259, 259, 266, 266, 275, 275, 346, 346, 354, 354], "q = (0, 0, 1/2)": [62, 62, 69, 69, 80, 80, 104, 104, 117, 117, 126, 126, 141, 141, 146, 146, 160, 160, 179, 179, 191, 191, 202, 202, 244, 244, 257, 257, 268, 268, 274, 274, 338, 338, 364, 364], "q = (0, 1/2, 0)": [62, 62, 81, 81, 82, 82, 98, 98, 121, 121, 130, 130, 134, 134, 147, 147, 162, 162, 188, 188, 190, 190, 205, 205, 241, 241, 253, 253, 263, 263, 268, 268, 338, 338, 366, 366], "q = (1/2, 1/2, 1/2)": [71, 71, 82, 82, 87, 87, 108, 108, 113, 113, 118, 118, 135, 135, 148, 148, 165, 165, 185, 185, 191, 191, 207, 207, 245, 245, 250, 250, 268, 268, 269, 269, 347, 347, 361, 361]}, "dispersion_cm-1": {"(ζ, 0, 0)": {"ζ = 0": [0, 0, 0, 76, 87, 97, 98, 112, 114, 124, 126, 127, 135, 140, 142, 157, 165, 167, 179, 188, 188, 193, 194, 197, 246, 247, 254, 256, 256, 272, 276, 280, 335, 340, 352, 378], "ζ = 1/4*": [41, 42, 62, 73, 83, 94, 94, 109, 113, 116, 124, 124, 132, 139, 143, 153, 164, 169, 175, 186, 188, 197, 201, 203, 241, 251, 253, 255, 260, 270, 277, 285, 338, 342, 352, 372], "ζ = 1/2": [49, 54, 67, 75, 88, 93, 100, 103, 108, 110, 118, 129, 135, 138, 148, 156, 158, 170, 175, 184, 186, 198, 201, 207, 241, 252, 253, 256, 261, 267, 278, 289, 342, 347, 350, 367]}, "(0, ζ, 0)": {"ζ = 0": [0, 0, 0, 76, 87, 97, 98, 112, 114, 124, 126, 127, 135, 140, 142, 157, 165, 167, 179, 188, 188, 193, 194, 197, 246, 247, 254, 256, 256, 272, 276, 280, 335, 340, 352, 378], "ζ = 1/4*": [35, 45, 59, 80, 83, 87, 101, 114, 116, 118, 125, 132, 134, 137, 138, 157, 162, 165, 176, 188, 189, 198, 199, 202, 239, 249, 251, 255, 257, 269, 273, 274, 336, 339, 356, 375], "ζ = 1/2": [62, 62, 81, 81, 82, 82, 98, 98, 121, 121, 130, 130, 134, 134, 147, 147, 162, 162, 188, 188, 190, 190, 205, 205, 241, 241, 253, 253, 263, 263, 268, 268, 338, 338, 366, 366]}, "(0, 0, ζ)": {"ζ = 0": [0, 0, 0, 76, 87, 97, 98, 112, 114, 124, 126, 127, 135, 140, 142, 157, 165, 167, 179, 188, 188, 193, 194, 197, 246, 247, 254, 256, 256, 272, 276, 280, 335, 340, 352, 378], "ζ = 1/4*": [36, 37, 58, 70, 83, 91, 96, 113, 113, 123, 125, 126, 137, 143, 143, 152, 161, 162, 178, 186, 190, 192, 197, 200, 243, 247, 256, 257, 260, 271, 274, 278, 336, 339, 355, 373], "ζ = 1/2": [62, 62, 69, 69, 80, 80, 104, 104, 117, 117, 126, 126, 141, 141, 146, 146, 160, 160, 179, 179, 191, 191, 202, 202, 244, 244, 257, 257, 268, 268, 274, 274, 338, 338, 364, 364]}}, "density_of_states": {"bin_width_cm-1": 20, "percent_of_modes": [0, 1, 4, 7, 8, 9, 10, 9, 6, 10, 5, 0, 11, 10, 1, 0, 2, 5, 4]}, "mean_frequency_cm-1": 185, "mean_frequency_by_element_cm-1": {"Ca": 173, "Pd": 119, "Si": 262}, "debye_temperature_of_the_mean_frequency_K": 354, "widest_gap_cm-1": 46, "branch_groups": [{"branches": 24, "range_cm-1": [0, 214], "kinetic_energy_percent": {"Pd": 46, "Ca": 45}}, {"branches": 8, "range_cm-1": [238, 289], "kinetic_energy_percent": {"Si": 78, "Ca": 13}}, {"branches": 4, "range_cm-1": [335, 378], "kinetic_energy_percent": {"Si": 89}}], "zero_point_energy_meV_per_atom": 34.3, "vibrational_free_energy_meV_per_atom": {"50 K": 34, "100 K": 30, "200 K": 13, "298 K": -16, "600 K": -144, "1000 K": -374}, "vibrational_entropy_J_per_K_mol_atoms": {"50 K": 3.1, "100 K": 10.4, "200 K": 23.1, "298 K": 31.9, "600 K": 48.7, "1000 K": 61.3}, "isochoric_heat_capacity_J_per_K_mol_atoms": {"50 K": 6.6, "100 K": 14.7, "200 K": 21.2, "298 K": 23.1, "600 K": 24.5, "1000 K": 24.8}, "isochoric_specific_heat_at_298_K_J_per_g_K": 0.397, "mean_on_site_force_constant_N_per_m": {"Ca": 77, "Pd": 112, "Si": 124}, "rms_displacement_along_one_axis_at_298_K_Å": {"Ca": 0.098, "Pd": 0.094, "Si": 0.096}, "rms_displacement_along_one_axis_at_0_K_Å": {"Ca": 0.052, "Pd": 0.04, "Si": 0.053}, "rms_displacement_by_axis_at_298_K_Å": {"Ca": {"a": 0.097, "b": 0.096, "c": 0.104}, "Pd": {"a": 0.089, "b": 0.109, "c": 0.086}, "Si": {"a": 0.101, "b": 0.096, "c": 0.083}}}, "ground_state": {"method": "r²SCAN", "program": "dft", "energy_above_hull_meV_per_atom": 7, "magnetic_order": "none"}, "notes_on_the_results": {"notes": ["The zone's boundary is listed only where a wave doubles the cell. The softest mode there has 76% of its kinetic energy on Pd and 16% on Si. Pd moves furthest.", "The remaining notes are on the crystal's structure and ground state.", "Learned potentials relaxed some other structures of this formula and put them higher, and DFT didn't calculate them, so one may still be lower."]}, "run_times": {"this_property": ["r²SCAN single point, 82 runs: from 32 s (12 atoms, 480 k-points) to 4.2 min (24 atoms, 240 k-points) on 16 vCPUs, summing to 2.5 h.", "phonopy, phonon spectrum and thermal properties from given force constants (12 atoms): 2 s on 4 vCPUs (AMD EPYC).", "phonopy, phonon density of states from given force constants (12 atoms): 2 s on 4 vCPUs (AMD EPYC).", "phonopy, phonon dispersion from given force constants (12 atoms): 1 s on 4 vCPUs (AMD EPYC).", "Together these used 40 vCPU-hours."]}}